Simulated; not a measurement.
{"formula": "CdGa2S4", "space_group": "I-4", "property": "the gap and the moments in HISS, a hybrid with two range separations", "method": {"name": "a middle-range hybrid, starting from the crystal as relaxed in r²SCAN", "program": "dft", "run_in": "HISS", "in_general": "HISS has exact exchange only at middle range (Lucero et al., 2012). Spin–orbit coupling and zero-point motion are left out. Allowing for those, in our tests it usually beat HSE06 in main-group semiconductors above 1.5 eV (tetrahedral ones mostly within 0.3), copper and silver halides, and wide-gap ionic crystals, though there it stays too narrow. Narrower gaps were too wide, and transition-metal oxides' by up to 3 eV. The DFT code gives the levels and the moments, and our own scripts find the band edges among them.", "caveats": ["The authors of HISS fitted its three parameters partly to the band gaps of a small set of solids, and this crystal may have been among them."]}, "notes": ["The DFT code calculated the crystal as relaxed in r²SCAN, with no atom moved, in HISS, which has exact exchange only at middle range, on PBE: at most 36%, where two electrons are 0.8 Å apart, and none where they meet or are far apart."], "structure": {"cell": {"a": 5.6, "c": 10.198}, "sites": [["Cd", "2a", 0, 0, 0], ["Ga", "2b", 0, 0, 0.5], ["Ga", "2c", 0, 0.5, 0.25], ["S", "8g", 0.2332, 0.2271, 0.6354]], "relaxed_in": "r²SCAN", "starting_structure": "a measured one from the Crystallography Open Database"}, "values": {"band_gap_by_HISS_in_eV": 3.82, "excess_of_the_least_direct_gap_over_the_band_gap_by_HISS_in_eV": 0}, "notes_on_the_results": {"notes": ["Band gap (HISS): 3.82 eV, direct, at Γ. r²SCAN's own gap is 2.73 eV, and direct."]}, "run_times": {"this_calculation": ["HISS single point with band energies (7 atoms, 4×4×4 k-mesh, bands at 2 k-points): 35 s on 16 vCPUs (AMD EPYC)."]}}